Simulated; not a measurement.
{"formula": "Y3Ir8Cu", "space_group": "R3m", "property": "optical response and colour of a metal", "method": {"name": "r²SCAN", "program": "dft", "known_error": "In our tests on 21 metals, its reflectance near 633 nm missed the measured one by 4 percentage points in the median, but by 19 to 28 in copper, TiN and AuAl₂, and in an earlier test by 38 in VN."}, "notes": ["The spectrum is that of independent particles, without local fields or spin–orbit coupling. The free electrons' damping isn't calculated, but taken as 0.1 eV. The transitions between bands are smeared by 0.1 eV, and their lifetimes, which would smooth peaks and dips, are left out.", "A reflectance is a flat surface's at normal incidence, and the colour is that of its mirror reflection in daylight. They and ε are means over polarisations. The film is free-standing and has that mean ε, and the sunlight is AM1.5G. The sphere is far smaller than the wavelength, and a value for a range is a mean over photon energy.", "The lowest plasmon is taken as the first energy at which ε₁ rises through zero with an ε₂ under 2, or under 5 if that zero is sharp."], "structure": {"cell": {"a": 5.285, "c": 25.843}, "sites": [["Y", "3a", 0, 0, 0], ["Y", "3a", 0, 0, 0.1295], ["Y", "3a", 0, 0, 0.5146], ["Ir", "3a", 0, 0, 0.3164], ["Ir", "3a", 0, 0, 0.817], ["Ir", "9b", 0.1666, 0.8334, 0.4], ["Ir", "9b", 0.1666, 0.8334, 0.9012], ["Cu", "3a", 0, 0, 0.6448]], "relaxed_in": "r²SCAN", "starting_structure": "a calculated one from the Alexandria database"}, "values": {"unscreened_plasma_energy_of_free_electrons_eV": 3.13, "least_unscreened_plasma_energy_over_polarisations_eV": 2.97, "polarisation_of_plasmon_and_onset": "none, as they are those of the mean ε", "lowest_plasmon_eV": null, "interband_onset_eV": null, "reflectance_percent": {"450 nm": 66, "550 nm": 69, "633 nm": 69, "650 nm": 69}, "permittivity_at_633_nm": {"ε1": -12, "ε2": 40}, "interband_ε2": {"0.5 eV": 80, "0.75 eV": 82, "1 eV": 59, "1.25 eV": 50, "1.5 eV": 50, "2 eV": 38, "3 eV": 13, "5 eV": 7.3}, "plasmonic_quality_−ε1/ε2_at_633_nm": 0.31, "colour_CIELAB": {"L*": 87, "a*": 0, "b*": 3, "C*": 3}, "sunlight_absorbed_by_an_opaque_piece_percent": 33, "daylight_through_a_10_nm_film_percent": 13, "width_of_hyperbolic_range_eV": 0.0, "absorption_of_a_small_sphere_in_water_um2_per_um3": {"400 to 700 nm": 12, "700 to 1350 nm": 2.9}, "mean_interband_ε2_from_800_to_2500_nm": 63}, "ground_state": {"method": "r²SCAN", "program": "dft", "energy_above_hull_meV_per_atom": 75, "magnetic_order": "none"}, "notes_on_the_results": {"notes": ["The free electrons' plasma energy is 3.13 eV (3.2 across c and 3.0 along c). The mean ε₁ first rises through zero at 0.40 eV, but with an ε₂ of 100 that is too damped to count as a plasmon. The mean ε has no plasmon up to 24 eV.", "The mean ε₂ of the transitions between bands is already over 1 at 0.3 eV, the lowest energy that is looked at, so no onset is given.", "The absorption of a small sphere of it in water has no strong, clear peak between 0.5 and 5 eV, but rises to 71 μm² per μm³ by 5 eV. The sphere's plasmon needs ε₁ near −3.5 and a small ε₂."]}, "run_times": {"this_property": ["r²SCAN single point with independent-particle optics (12 atoms, 256 k-points, 213 bands, k·p interpolation between the k-points): 4.7 min on 4 vCPUs (Intel Xeon)."]}}